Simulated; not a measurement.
{"series": "The hop of an interstitial C in metals", "what_changes": "the host", "about": "These values are gathered from the members' own records, and the series may have further members that aren't given here. A pair of members is compared in the methods that have both. The methods disagree on it if two put it in opposite orders, each by more than any stated margin, and it's otherwise too close to tell if one is within that margin. Signs are counted likewise. A percentage is null where the mean size is within the margin. Agreement between methods doesn't show that they're right.", "quantities": [{"quantity": "the migration volume, in Å³", "methods_and_checks": ["Plane-wave PAW DFT, from supercells' stresses, with each method on its own lattice. This kind missed its check against measurements. The main methods missed five measured migration volumes, all small and four of them in metals, by 93% of their mean size on average, and one in its sign. PBEsol came within 15% on average of ten activation volumes of diffusion in Cu, Ag, Au and Al, but those are mostly the vacancy's formation. Five interstitials' anisotropies at rest in bcc metals came within 4% on average, though four were measured only as one range. No compound or saddle's anisotropy was checked. The k-mesh suits the barrier and the migration volume, in which its error mostly cancels, but is coarse for each state's own relaxation volume and dipole. "], "members": [{"member": "C54 TiSi2", "PBEsol": 5.9, "r²SCAN": 6.5, "RPBE": 6.4}, {"member": "WC-type TaN", "PBEsol": -1.2, "r²SCAN": -1.1, "RPBE": -1.0}, {"member": "bcc Mo", "PBEsol": 0.9, "r²SCAN": 1.0, "RPBE": 1.1}, {"member": "bcc Nb", "PBEsol": 0.8, "r²SCAN": 0.9, "RPBE": 1.1}, {"member": "bcc Ta", "PBEsol": 1.0, "r²SCAN": 1.0, "RPBE": 1.2}, {"member": "bcc W", "PBEsol": 1.2, "r²SCAN": 1.3, "RPBE": 1.4}, {"member": "fcc Au", "PBEsol": -0.6, "r²SCAN": -0.7, "RPBE": -0.9}, {"member": "fcc Cu", "PBEsol": 1.8, "r²SCAN": 1.7, "RPBE": 2.2}, {"member": "fcc Ir", "PBEsol": 2.7, "r²SCAN": 2.7, "RPBE": 2.9}, {"member": "fcc Ni", "RPBE": 3.1, "PBEsol": 2.6}, {"member": "fcc Pt", "PBEsol": 0.1, "RPBE": 0.1}, {"member": "fcc Rh", "PBEsol": 2.8, "r²SCAN": 2.9, "RPBE": 3.2}, {"member": "hcp Co", "RPBE": 1.8, "PBEsol": 1.5}, {"member": "hcp Ru", "PBEsol": 2.1, "r²SCAN": 2.1, "RPBE": 2.3}, {"member": "orthorhombic NiSi", "PBEsol": 1.6, "r²SCAN": 1.9, "RPBE": 2.0}, {"member": "rock-salt TiN", "PBEsol": -1.5, "r²SCAN": -1.7, "RPBE": -1.5}, {"member": "rock-salt ZrN", "PBEsol": 0.5, "r²SCAN": 0.8, "RPBE": 0.9}], "agreement": {"margin": 0.7, "RPBE against PBEsol": {"on_each_member's_sign": {"agree": 14, "disagree": 0, "too_close_to_tell": 3}, "on_each_pair's_order": {"agree": 99, "disagree": 0, "too_close_to_tell": 37}, "mean_difference": 0.241, "mean_absolute_difference_as_percent_of_the_mean_size": 16.3, "mean_absolute_difference_in_changes_between_members_as_percent_of_their_mean_size": 11.5}, "r²SCAN against PBEsol": {"on_each_member's_sign": {"agree": 12, "disagree": 0, "too_close_to_tell": 2}, "on_each_pair's_order": {"agree": 67, "disagree": 0, "too_close_to_tell": 24}, "mean_difference": 0.0929, "mean_absolute_difference_as_percent_of_the_mean_size": 8.5, "mean_absolute_difference_in_changes_between_members_as_percent_of_their_mean_size": 10.6}}}]}